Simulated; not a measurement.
{"formula": "HfW2O8", "space_group": "P2_13", "property": "elastic stiffness", "method": {"name": "r²SCAN, from the stresses under strains of about 1% with the atoms relaxed, at 0 K", "program": "dft", "known_error": "In our tests of r²SCAN on semiconductors and insulators without moments, the bulk modulus was typically 6% from the measured one (167 crystals), and the shear modulus 4%, mostly too high (57)."}, "notes": ["The constants are the independent ones, in Voigt's notation.", "The first three moduli are a polycrystal's, as Hill's means of Reuss's and Voigt's bounds, and they give the sound speeds and the Debye temperature. The hydrostatic bulk modulus is a single crystal's, in the limit of zero pressure. The minimum conductivity is Cahill's estimate of what vibrations alone would carry in the same solid fully disordered, at high temperature, and isn't the crystal's.", "An elastically stable crystal can still have unstable vibrations.", "The values leave out spin–orbit coupling.", "The remaining notes are on the crystal's structure and ground state.", "In a wide-gap oxide of Ti, V, Nb, Ta, Mo or W, the gap in r²SCAN is typically 0 to 15% below the measured edge of absorption, by our tests."], "values": {"bulk_modulus_GPa": 103, "shear_modulus_GPa": 34.4, "young_modulus_GPa": 92.8, "poisson_ratio": 0.35, "elastically_stable": true, "elastic_constants_GPa": {"C11": 160, "C12": 73.7, "C44": 29.5}, "density_g_per_cm3": 5.81, "hydrostatic_bulk_modulus_GPa": 103, "bulk_modulus_bounds_GPa": [103, 103], "shear_modulus_bounds_GPa": [33.7, 35.0], "universal_anisotropy_index": 0.19, "bulk_over_shear_modulus": 2.98, "young_moduli_along_x_y_z_GPa": [114, 114, 114], "linear_compressibilities_along_x_y_z_per_TPa": [3.25, 3.25, 3.25], "longitudinal_sound_speed_km_per_s": 5.06, "transverse_sound_speed_km_per_s": 2.43, "mean_sound_speed_km_per_s": 2.74, "debye_temperature_K": 314, "minimum_lattice_thermal_conductivity_W_per_m_K": 0.82}, "measured": ["Measured: bulk modulus 69 GPa (α, 298 K)."], "structure": {"cell": {"a": 9.171}, "sites": [["Hf", "4a", 0.2515, 0.2515, 0.2515], ["W", "4a", 0.5912, 0.5912, 0.5912], ["W", "4a", 0.8509, 0.8509, 0.8509], ["O", "4a", 0.4834, 0.4834, 0.4834], ["O", "4a", 0.7418, 0.7418, 0.7418], ["O", "12b", 0.038, 0.8069, 0.8179], ["O", "12b", 0.0446, 0.3028, 0.1879]], "relaxed_in": "r²SCAN", "starting_structure": "a calculated one from the Materials Project"}, "ground_state": {"method": "r²SCAN", "program": "dft", "energy_above_hull_meV_per_atom": 40, "magnetic_order": "none"}, "run_times": {"this_property": ["r²SCAN relaxation in a fixed cell for the elastic constants, 3 runs (44 atoms, 32 k-points): from 1.7 min (2 steps) to 9.1 min (8 steps) on 16 vCPUs, summing to 18 min."]}}